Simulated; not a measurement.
{"property": "core-level binding energies and their shifts (XPS)", "surface": "bare RuAl(110)", "species": "Ru(EtCp)2 (bis(ethylcyclopentadienyl)ruthenium), adsorbed whole. 1 of its C is bonded to 2 Ru of the surface; 3 of its C are each bonded to 1 Ru of the surface; its Ru is bonded to 2 Al and 2 Ru of the surface; 3 of its H are each bonded to 1 Ru of the surface. Within the adsorbate 3 Ru–C bonds opened.", "structure_from": "r²SCAN+rVV10 in our DFT code relaxed it, after a search with a learned potential. It's the lowest structure found in which the adsorbate stays whole, but the search also met a lower product of a reaction. In that functional it lies at -1.92 eV from the clean slab and the free adsorbate.", "series": ["Core levels after adsorption of compounds of Ru on bare RuAl(110), changing the ligands", "Core levels after adsorption of Ru(EtCp)2 on bare silicides and aluminides, changing the compound"], "slab": "The slab was cut from the bulk crystal, with 4 atomic layers. The lowest 2 are held at the bulk's places. Here its cell has 33 Ru, 32 Al, 14 C and 18 H in all, on 1.00 nm², which makes 1.00 of the added species per nm².", "definition": "A binding energy is the energy that takes one electron out of that atom's core shell, with the other electrons relaxed and the nuclei held, as in the main line of an X-ray photoelectron spectrum (XPS). It counts from the Fermi level. For a shift from a gas, the clean face's work function is added. A shift is this line less the other, so that a positive one is a higher binding energy. Its initial-state part is the change in the depth of the shell's Kohn–Sham level without a hole, and its final-state part is the rest, which is negative where the hole is better screened. Satellites, multiplets and vibrations are left out.", "method": "Plane-wave PAW DFT in VASP 6.6.1, in r²SCAN, RPBE and PBEsol, all on that one structure, with a cutoff of 450 eV, real-space projectors, Gaussian smearing of 0.15 eV, a Γ-centred 3×3 mesh, and the Coulomb kernel cut off across the vacuum. The PAW files are Ru, Al_GW, C and H. Each energy is the difference of two self-consistent total energies, with and without the hole (ΔSCF). The hole is spherical and has no spin, and the rest of the core is frozen. The runs have no spin. The electron goes to the Fermi level. Our own classical correction, for a charge and its mirror image with the calculated dipole, takes out the repulsion of the hole's periodic images. Charges are Bader's, from critic2, and count the hole's own. They're only a rough guide to a shift, since a hole makes its atom's basin swell, and the border between two atoms of one element moves easily. So a species' gain of Bader electrons overstates what the hole draws from the slab, most of all where its atom is bonded to the surface. A bond here is a distance within about 0.4 Å of the sum of two covalent radii.", "scale": "The calculation gives only differences, so each functional is made to match one measured line of each element, which no shift depends on: Ru 3d5/2 at 280 eV from the Fermi level in ruthenium (as given by the X-Ray Data Booklet); C 1s at 290.84 eV in CH4 gas (as given by Wang and Chong, 2025); Al 2p3/2 at 72.7 eV from the Fermi level in aluminium (as given by Preobrajenski et al., 2021).", "known_errors": "Our lab check was on faces of metals, clean and with atoms or small molecules. r²SCAN missed 19 measured shifts of the substrate's own top atoms by 0.07 eV on average, or 20% of their mean size (RPBE by 0.06 eV and PBEsol by 0.06 eV), and by 0.1 at most, and had the right sign in 15 of the 15 of 0.2 eV or more. It missed 34 binding energies by 0.20 eV on average, or 0.05% (RPBE by 0.26 eV and PBEsol by 0.27 eV), and by 0.7 at most. In a change of those from one species or surface to another it missed by 0.29 eV, or 23% of the changes' mean size. That met our own marks. It had no case like this one, with such a species on this sort of substrate, so these values' errors may be larger. A transition metal's own line in a compound is less sure: r²SCAN missed 6 measured shifts of Ti, Cr, Fe and Co between gases by 0.45 eV on average, or 18% (HSE06 by 0.30 eV). The scale of Ru and Al is set in a metallic crystal, and carries over to other materials less well. On such scales r²SCAN's binding energies of gases were off from measurements by -0.1 to +0.1 eV for Sn, -1.2 to -0.3 eV for Ti, -1.1 to -0.3 eV for Cr, +0.3 to +0.4 eV for Fe and +0.2 to +0.9 eV for Co (at most 0.3%), and no other element was tested. A distance between such a line and another element's has that error too, and shifts between like compounds should be surer. On the molecules by which we chose the PAW files, r²SCAN's shifts differed on average from those of all-electron PySCF, whose whole core relaxes, by 0.34 eV for Ru (5%; 3 molecules; 0.07 eV in the final-state part alone), 0.05 eV for C (1%; 10 molecules; 0.03 eV in the final-state part alone) and 0.15 eV for Al (6%; 6 molecules; 0.09 eV in the final-state part alone). In tests on Al, Cu or Ru, a line moved by 0.02 eV on average and 0.07 at most with the holes twice as far apart, at the same coverage (6 holes, in PBEsol); by 0.01 eV on average and 0.02 at most with a finer k-mesh (6 holes, in PBEsol); by 0.04 eV on average and 0.14 at most with a cutoff of 600 eV and exact projectors (6 holes, in r²SCAN). At the top of a tall species the holes' distance moved one by 0.11 eV. No thicker slab of a metal was tested. No shift of a surface species from a free molecule was checked against measurements, and such a one also has the error of the face's vacuum level. The lines are for this coverage, and include the field of the species in the other cells. In three PBEsol tests outside metals, a quarter of the coverage moved a line by 0.14 to 0.37 eV, or 14 to 27% of the species' change to the vacuum level. A line also depends on its structure: bonds 0.02 Å shorter moved one molecule's Hf 4f by 0.22 eV.", "doubts_on_the_structure": ["It counts as whole, but has 3 Ru–C bonds stretched by over 18%, and so has gone part of the way to a reaction."], "not_calculated": "The lines of 3 further sorts of atom in or beside the species.", "substrate": {"about": "Its own lines are of a hole in a supercell of 128 atoms of the bulk crystal, at the slab's calculated lattice. The scales' crystals have lattices of their own, so even a pure metal's line can differ a little from the one that sets its scale.", "binding_energy_eV": {"Ru 3d5/2": {"r²SCAN": 278.67, "RPBE": 278.71, "PBEsol": 278.68}, "Al 2p3/2": {"r²SCAN": 71.62, "RPBE": 71.71, "PBEsol": 71.67}}, "clean_face's_work_function_eV": {"r²SCAN": 4.75, "RPBE": 4.58, "PBEsol": 4.8}, "work_function_with_the_species_in_r²SCAN_eV": 3.16}, "lines": [{"line": "Ru 3d5/2", "atom": "Ru1", "which_is": "Ru in Ru(EtCp)2, bonded to 7 C, and to 2 Al and 2 Ru of the surface", "atoms_like_it_with_itself": 1, "bond_lengths_ang": {"C": "2.12 to 2.37", "surface Al": [2.61, 2.71], "surface Ru": [2.89, 3.04]}, "height_over_the_clean_face's_outermost_heavy_atom_ang": 2.3, "binding_energy_eV": {"r²SCAN": 279.68, "RPBE": 279.67, "PBEsol": 279.64}, "shifts": [{"from": "the substrate's own line", "eV": {"r²SCAN": 1.01, "RPBE": 0.96, "PBEsol": 0.96}, "initial-state_part_in_r²SCAN_eV": 1.03, "final-state_part_in_r²SCAN_eV": -0.02}, {"from": "free Ru(EtCp)2's Ru bonded to 10 C", "eV": {"r²SCAN": -1.06, "RPBE": -1.12, "PBEsol": -0.99}, "initial-state_part_in_r²SCAN_eV": 1.8, "final-state_part_in_r²SCAN_eV": -2.86}], "in_r²SCAN": {"bader_charge_without_and_with_the_hole_e": [-0.1, -0.31], "species'_gain_of_bader_electrons_with_the_hole": 0.96, "correction_for_the_hole's_images_already_included_eV": 0.0}}, {"line": "C 1s", "atom": "C2", "which_is": "C in Ru(EtCp)2, bonded to H and 2 C, and to 2 Ru of the surface", "atoms_like_it_with_itself": 1, "bond_lengths_ang": {"H": [1.18], "C": [1.46, 1.49], "surface Ru": [2.14, 2.34]}, "height_over_the_clean_face's_outermost_heavy_atom_ang": 1.9, "binding_energy_eV": {"r²SCAN": 284.58, "RPBE": 284.62, "PBEsol": 284.75}, "shifts": [{"from": "free Ru(EtCp)2's C bonded to H, 2 C and Ru (the one at 289.87 eV in r²SCAN, 1.43, 1.43 and 2.18 Å from its heavy neighbours)", "eV": {"r²SCAN": -0.54, "RPBE": -0.59, "PBEsol": -0.45}, "initial-state_part_in_r²SCAN_eV": 2.21, "final-state_part_in_r²SCAN_eV": -2.75}], "in_r²SCAN": {"bader_charge_without_and_with_the_hole_e": [-0.23, -1.1], "species'_gain_of_bader_electrons_with_the_hole": 0.93, "correction_for_the_hole's_images_already_included_eV": 0.0}}, {"line": "C 1s", "atom": "C3", "which_is": "C in Ru(EtCp)2, bonded to H and 2 C, and to Ru of the surface", "atoms_like_it_with_itself": 1, "bond_lengths_ang": {"H": [1.1], "C": [1.43, 1.46], "surface Ru": [2.14]}, "height_over_the_clean_face's_outermost_heavy_atom_ang": 2.0, "binding_energy_eV": {"r²SCAN": 284.42, "RPBE": 284.42, "PBEsol": 284.52}, "shifts": [{"from": "free Ru(EtCp)2's C bonded to H, 2 C and Ru (the one at 289.77 eV in r²SCAN, 1.43, 1.43 and 2.18 Å from its heavy neighbours)", "eV": {"r²SCAN": -0.6, "RPBE": -0.69, "PBEsol": -0.57}, "initial-state_part_in_r²SCAN_eV": 1.77, "final-state_part_in_r²SCAN_eV": -2.37}], "in_r²SCAN": {"bader_charge_without_and_with_the_hole_e": [-0.31, -1.28], "species'_gain_of_bader_electrons_with_the_hole": 0.84, "correction_for_the_hole's_images_already_included_eV": 0.0}}, {"line": "C 1s", "atom": "C4", "which_is": "C in Ru(EtCp)2, bonded to H, 2 C and Ru, and to Ru of the surface", "atoms_like_it_with_itself": 1, "bond_lengths_ang": {"H": [1.15], "C": [1.45, 1.45], "Ru": [2.17], "surface Ru": [2.24]}, "height_over_the_clean_face's_outermost_heavy_atom_ang": 2.3, "binding_energy_eV": {"r²SCAN": 284.77, "RPBE": 284.77, "PBEsol": 284.89}, "shifts": [{"from": "free Ru(EtCp)2's C bonded to H, 2 C and Ru (the one at 289.77 eV in r²SCAN, 1.43, 1.43 and 2.18 Å from its heavy neighbours)", "eV": {"r²SCAN": -0.26, "RPBE": -0.35, "PBEsol": -0.22}, "initial-state_part_in_r²SCAN_eV": 2.19, "final-state_part_in_r²SCAN_eV": -2.45}], "in_r²SCAN": {"bader_charge_without_and_with_the_hole_e": [-0.23, -1.19], "species'_gain_of_bader_electrons_with_the_hole": 0.83, "correction_for_the_hole's_images_already_included_eV": 0.0}}, {"line": "C 1s", "atom": "C5", "which_is": "C in Ru(EtCp)2, bonded to 3 C, and to Ru of the surface", "atoms_like_it_with_itself": 1, "bond_lengths_ang": {"C": [1.43, 1.46, 1.5], "surface Ru": [2.35]}, "height_over_the_clean_face's_outermost_heavy_atom_ang": 2.7, "binding_energy_eV": {"r²SCAN": 284.34, "RPBE": 284.35, "PBEsol": 284.51}, "shifts": [{"from": "free Ru(EtCp)2's C bonded to 3 C and Ru", "eV": {"r²SCAN": -0.87, "RPBE": -0.95, "PBEsol": -0.81}, "initial-state_part_in_r²SCAN_eV": 1.64, "final-state_part_in_r²SCAN_eV": -2.51}], "in_r²SCAN": {"bader_charge_without_and_with_the_hole_e": [-0.1, -1.15], "species'_gain_of_bader_electrons_with_the_hole": 0.91, "correction_for_the_hole's_images_already_included_eV": 0.0}}, {"line": "C 1s", "atom": "C6", "which_is": "C in Ru(EtCp)2, bonded to H, 2 C and Ru", "atoms_like_it_with_itself": 2, "bond_lengths_ang": {"H": [1.09], "C": [1.44, 1.46], "Ru": [2.12]}, "height_over_the_clean_face's_outermost_heavy_atom_ang": 3.4, "binding_energy_eV": {"r²SCAN": 284.12, "RPBE": 284.15, "PBEsol": 284.27}, "shifts": [{"from": "free Ru(EtCp)2's C bonded to H, 2 C and Ru (the one at 289.76 eV in r²SCAN, 1.43, 1.43 and 2.18 Å from its heavy neighbours)", "eV": {"r²SCAN": -0.9, "RPBE": -0.96, "PBEsol": -0.83}, "initial-state_part_in_r²SCAN_eV": 1.26, "final-state_part_in_r²SCAN_eV": -2.16}], "in_r²SCAN": {"bader_charge_without_and_with_the_hole_e": [-0.13, -1.17], "species'_gain_of_bader_electrons_with_the_hole": 0.88, "correction_for_the_hole's_images_already_included_eV": -0.02}}, {"line": "C 1s", "atom": "C7", "which_is": "C in Ru(EtCp)2, bonded to H, 2 C and Ru", "atoms_like_it_with_itself": 3, "bond_lengths_ang": {"H": [1.08], "C": [1.42, 1.43], "Ru": [2.22]}, "height_over_the_clean_face's_outermost_heavy_atom_ang": 4.2, "doubt": "The hole draws much of an electron from the slab, although it lies over 4 Å above the surface. That state may be weak in a spectrum, whose main line would then lie higher.", "binding_energy_eV": {"r²SCAN": 284.86, "RPBE": 284.83, "PBEsol": 284.93}, "shifts": [{"from": "free Ru(EtCp)2's C bonded to H, 2 C and Ru (the mean of 3 such atoms, at 289.83 eV in r²SCAN, which lie from 289.76 to 289.88)", "eV": {"r²SCAN": -0.23, "RPBE": -0.35, "PBEsol": -0.23}, "initial-state_part_in_r²SCAN_eV": 1.87, "final-state_part_in_r²SCAN_eV": -2.1}], "in_r²SCAN": {"bader_charge_without_and_with_the_hole_e": [-0.09, -1.23], "species'_gain_of_bader_electrons_with_the_hole": 0.9, "range_of_the_like_atoms'_initial-state_shifts_from_this_one_eV": [-0.08, 0.1], "correction_for_the_hole's_images_already_included_eV": -0.03}}, {"line": "C 1s", "atom": "C8", "which_is": "C in Ru(EtCp)2, bonded to 3 C and Ru", "atoms_like_it_with_itself": 1, "bond_lengths_ang": {"C": [1.41, 1.45, 1.48], "Ru": [2.37]}, "height_over_the_clean_face's_outermost_heavy_atom_ang": 3.1, "binding_energy_eV": {"r²SCAN": 284.65, "RPBE": 284.61, "PBEsol": 284.77}, "shifts": [{"from": "free Ru(EtCp)2's C bonded to 3 C and Ru", "eV": {"r²SCAN": -0.56, "RPBE": -0.69, "PBEsol": -0.57}, "initial-state_part_in_r²SCAN_eV": 1.88, "final-state_part_in_r²SCAN_eV": -2.44}], "in_r²SCAN": {"bader_charge_without_and_with_the_hole_e": [-0.08, -1.21], "species'_gain_of_bader_electrons_with_the_hole": 0.84, "correction_for_the_hole's_images_already_included_eV": -0.01}}, {"line": "C 1s", "atom": "C9", "which_is": "C in Ru(EtCp)2, bonded to 2 H and 2 C", "atoms_like_it_with_itself": 1, "bond_lengths_ang": {"H": [1.1, 1.1], "C": [1.5, 1.52]}, "height_over_the_clean_face's_outermost_heavy_atom_ang": 3.2, "binding_energy_eV": {"r²SCAN": 285.14, "RPBE": 285.12, "PBEsol": 285.12}, "shifts": [{"from": "free Ru(EtCp)2's C bonded to 2 H and 2 C", "eV": {"r²SCAN": -0.54, "RPBE": -0.66, "PBEsol": -0.56}, "initial-state_part_in_r²SCAN_eV": 1.44, "final-state_part_in_r²SCAN_eV": -1.98}], "in_r²SCAN": {"bader_charge_without_and_with_the_hole_e": [0.07, -1.08], "species'_gain_of_bader_electrons_with_the_hole": 0.69, "correction_for_the_hole's_images_already_included_eV": -0.03}}, {"line": "C 1s", "atom": "C10", "which_is": "C in Ru(EtCp)2, bonded to 2 H and 2 C", "atoms_like_it_with_itself": 1, "bond_lengths_ang": {"H": [1.1, 1.14], "C": [1.48, 1.52]}, "height_over_the_clean_face's_outermost_heavy_atom_ang": 2.7, "binding_energy_eV": {"r²SCAN": 285.15, "RPBE": 285.11, "PBEsol": 285.14}, "shifts": [{"from": "free Ru(EtCp)2's C bonded to 2 H and 2 C", "eV": {"r²SCAN": -0.54, "RPBE": -0.67, "PBEsol": -0.54}, "initial-state_part_in_r²SCAN_eV": 1.99, "final-state_part_in_r²SCAN_eV": -2.53}], "in_r²SCAN": {"bader_charge_without_and_with_the_hole_e": [0.04, -1.08], "species'_gain_of_bader_electrons_with_the_hole": 0.69, "correction_for_the_hole's_images_already_included_eV": -0.01}}, {"line": "Ru 3d5/2", "atom": "Ru11", "which_is": "surface Ru bonded to 6 Al and 4 Ru, and to 3 C and Ru of the species", "atoms_like_it_with_itself": 1, "bond_lengths_ang": {"Al": [2.6, 2.61, 2.64, 2.67, 2.85, 2.87], "Ru": [2.95, 3.02, 3.24, 3.27], "species C": [2.14, 2.34, 2.35], "species Ru": [3.04]}, "height_over_the_clean_face's_outermost_heavy_atom_ang": 0.4, "binding_energy_eV": {"r²SCAN": 279.46, "RPBE": 279.46, "PBEsol": 279.44}, "shifts": [{"from": "the substrate's own line", "eV": {"r²SCAN": 0.79, "RPBE": 0.75, "PBEsol": 0.76}, "initial-state_part_in_r²SCAN_eV": 0.81, "final-state_part_in_r²SCAN_eV": -0.02}], "in_r²SCAN": {"bader_charge_without_and_with_the_hole_e": [-1.0, -0.99], "correction_for_the_hole's_images_already_included_eV": 0.0}}, {"line": "Al 2p3/2", "atom": "Al12", "which_is": "surface Al bonded to 6 Ru and 3 Al, and to Ru of the species", "atoms_like_it_with_itself": 1, "bond_lengths_ang": {"Ru": [2.57, 2.58, 2.62, 2.63, 2.64, 2.65], "Al": [2.96, 2.96, 2.99], "species Ru": [2.71]}, "height_over_the_clean_face's_outermost_heavy_atom_ang": 0.1, "binding_energy_eV": {"r²SCAN": 71.88, "RPBE": 71.98, "PBEsol": 71.97}, "shifts": [{"from": "the substrate's own line", "eV": {"r²SCAN": 0.26, "RPBE": 0.27, "PBEsol": 0.3}, "initial-state_part_in_r²SCAN_eV": 0.41, "final-state_part_in_r²SCAN_eV": -0.15}], "in_r²SCAN": {"bader_charge_without_and_with_the_hole_e": [1.73, 0.29], "correction_for_the_hole's_images_already_included_eV": 0.0}}, {"line": "Ru 3d5/2", "atom": "Ru13", "which_is": "surface Ru bonded to H, 6 Al and 4 Ru", "atoms_like_it_with_itself": 1, "bond_lengths_ang": {"H": [1.9], "Al": [2.51, 2.57, 2.58, 2.58, 2.61, 2.65], "Ru": [2.98, 2.98, 2.99, 3.01]}, "height_over_the_clean_face's_outermost_heavy_atom_ang": 0.0, "binding_energy_eV": {"r²SCAN": 278.61, "RPBE": 278.65, "PBEsol": 278.65}, "shifts": [{"from": "the substrate's own line", "eV": {"r²SCAN": -0.05, "RPBE": -0.06, "PBEsol": -0.04}, "initial-state_part_in_r²SCAN_eV": 0.0, "final-state_part_in_r²SCAN_eV": -0.05}], "in_r²SCAN": {"bader_charge_without_and_with_the_hole_e": [-1.75, -1.57], "correction_for_the_hole's_images_already_included_eV": 0.0}}, {"line": "Ru 3d5/2", "atom": "Ru14", "which_is": "surface Ru bonded to H, 6 Al and 4 Ru, and to C and Ru of the species", "atoms_like_it_with_itself": 1, "bond_lengths_ang": {"H": [1.9], "Al": [2.57, 2.59, 2.62, 2.62, 2.63, 2.67], "Ru": [2.99, 3.03, 3.04, 3.05], "species C": [2.24], "species Ru": [2.89]}, "height_over_the_clean_face's_outermost_heavy_atom_ang": 0.1, "binding_energy_eV": {"r²SCAN": 278.97, "RPBE": 278.99, "PBEsol": 278.97}, "shifts": [{"from": "the substrate's own line", "eV": {"r²SCAN": 0.3, "RPBE": 0.28, "PBEsol": 0.29}, "initial-state_part_in_r²SCAN_eV": 0.4, "final-state_part_in_r²SCAN_eV": -0.1}], "in_r²SCAN": {"bader_charge_without_and_with_the_hole_e": [-1.44, -1.33], "correction_for_the_hole's_images_already_included_eV": 0.0}}], "agreement_of_the_functionals": {"shifts_whose_sign_they_agree_on": 14, "shifts_whose_sign_they_disagree_on": 0, "other_shifts_within_0.1_eV_of_zero_in_one_or_more": 1, "their_mean_span": "0.10 eV, or 17% of the shifts' mean size"}, "clean_face's_top_atoms'_binding_energies_in_r²SCAN_eV": ["Ru bonded to 6 Al and 4 Ru, 0.0 Å deep: 278.53", "Al bonded to 6 Ru and 4 Al, 0.0 Å deep: 71.71", "Al bonded to 8 Ru and 6 Al, 2.1 Å deep: 71.68", "Ru bonded to 8 Al and 6 Ru, 2.1 Å deep: 278.81"], "structure": {"about": "In Å, with z along the outward normal. The atoms with lines are numbered, and the rest of the species and the slab's nearest atoms follow.", "cell_ang": [[11.907, 0.0, 0.0], [-5.954, 8.42, 0.0], [0.0, 0.0, 22.0]], "atoms": ["Ru1 0.00 0.00 0.00", "C2 -1.72 -2.56 -0.37", "C3 -0.69 -3.59 -0.26", "C4 0.34 2.14 0.08", "C5 0.44 -3.00 0.39", "C6 -0.05 -1.81 1.09", "C7 -0.41 1.02 1.94", "C8 1.50 1.66 0.79", "C9 1.64 -3.73 0.90", "C10 2.92 1.90 0.44", "Ru11 0.09 -2.40 -1.86", "Al12 1.58 -0.25 -2.19", "Ru13 3.14 1.89 -2.26", "Ru14 0.15 1.93 -2.14", "C 1.02 0.93 1.89", "C 3.95 1.48 1.48", "C -0.85 1.81 0.85", "H 1.63 0.38 2.59", "H 3.20 1.26 -0.46", "H 3.04 2.96 0.18", "H 3.79 2.00 2.43", "H 4.95 1.71 1.12", "H 3.90 0.41 1.66", "H 0.37 3.05 -0.63", "H -1.85 2.15 0.64", "H -1.04 0.55 2.68", "C 2.91 -2.90 0.91", "C -1.37 -1.49 0.61", "H -0.87 -4.68 -0.28", "H 1.42 -4.03 1.94", "H 1.80 -4.66 0.34", "H 2.76 -1.93 1.39", "H 3.26 -2.69 -0.13", "H 3.74 -3.42 1.40", "H 0.29 -1.65 2.11", "H -2.16 -1.09 1.23", "H -2.84 -2.90 -0.40", "Ru -2.84 -2.36 -2.18", "Ru 3.08 -2.35 -2.24", "Al -1.34 -4.51 -2.43", "Al 1.63 4.01 -2.42", "Ru 0.12 -0.21 -4.29", "Al 4.58 1.86 -4.38", "Al 1.60 1.88 -4.33", "Al 4.57 -0.25 -2.30", "Al -1.38 4.02 -2.37", "Al 1.61 -4.44 -2.36", "Al -1.38 -0.20 -2.21", "Ru 3.08 -0.23 -4.35", "Al -1.36 1.89 -4.35", "Al -1.35 -2.32 -4.32", "Al 1.58 -2.31 -4.31", "Ru 6.11 1.81 -2.30", "Ru 3.10 3.99 -4.41", "Ru -2.87 1.92 -2.27", "Ru 0.11 3.99 -4.40", "Ru 0.13 -4.44 -4.38", "Ru 6.10 -2.31 -2.27", "Al 7.60 -0.25 -2.29"]}, "run_times": ["the ground state of a slab in VASP, in PBEsol and then RPBE and then r²SCAN (97 atoms): 816 s on 16 vCPUs (AMD EPYC).", "a core hole of a slab in VASP, in PBEsol and then RPBE and then r²SCAN, 14 runs (97 atoms): 790 to 2,897 s each on 16 vCPUs (AMD EPYC, Intel Xeon)."]}